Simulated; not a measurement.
{"formula": "Sr2Pb2Cu3CmO8", "space_group": "P2/m", "property": "magnetic ordering temperature, exchange couplings and magnons", "method": {"name": "r²SCAN linear response, with a classical Monte Carlo", "program": "The DFT code and UppASD 6.0.2", "known_error": "On insulators it came within a fifth of the measured ordering temperature for 10 of 16 in our first test, but within a quarter for only 3 of 11 in a second, where it gave 0.5 to 5 times the measured one."}, "notes": ["The spins are turned slightly, with all the electrons free to relax, and the energy is mapped on E = −Σ J e·e over pairs of unit vectors, so a positive J favours parallel spins.", "The response is on a k-mesh of 60 points, with 332 empty bands and a smearing of 0.05 eV.", "The response leaves out the U with which the crystal was relaxed.", "The Curie–Weiss temperature is much rougher than an ordering temperature, and can have the wrong sign where couplings compete.", "On Cu, r²SCAN's magnons are probably too high, as Sr₂CuO₂Cl₂'s are by over half.", "An element's sites are numbered as they come in the structure.", "The remaining notes are on the crystal's structure and ground state.", "Nearly all the compounds of Cm from which the hull is built are copies of like elements' compounds, so a missing competing phase is likelier than usual.", "The ground state's band edges weren't searched for again with spin–orbit coupling, so its gap with that may be too wide. The ground state's two gaps alone don't show whether spin–orbit coupling has inverted the bands.", "In our tests on ten oxides and oxychlorides of divalent Cu, the gap in r²SCAN with a U missed measured ones by 0.4 eV on average, and was from 1.0 too narrow to 0.4 too wide.", "With spin–orbit coupling a gap in r²SCAN+U is usually too narrow, unless the bands are inverted, so it needn't be nearer the real one than the gap without.", "r²SCAN+U can choose the wrong magnetic order, or give one to a crystal that really has none.", "Where Cu is beyond divalent, the gap and the moments can be false: r²SCAN with a U gave both to LaCuO₃, whose films are paramagnetic metals (Wang et al., arXiv:2504.07369, 2025)."], "caution": "Some of these results are doubtful; see the notes after them.", "structure": {"cell": {"a": 3.866, "b": 3.833, "c": 15.839, "beta": 90.79}, "sites": [["Sr", "2m", 0.0144, 0, 0.722], ["Pb", "2n", 0.4929, 0.5, 0.8883], ["Cu", "1a", 0, 0, 0], ["Cu", "2n", 0.4935, 0.5, 0.3903], ["Cm", "1c", 0, 0, 0.5], ["O", "2m", 0.1001, 0, 0.8849], ["O", "2m", 0.4946, 0, 0.4035], ["O", "2n", 0.0057, 0.5, 0.5973], ["O", "2n", 0.4839, 0.5, 0.2474]], "relaxed_in": "r²SCAN+U (U = 3 eV on Cu)", "starting_structure": "a guess, made by putting other elements into another crystal's structure, with its cell estimated from like compounds, by learned potentials and a fit to DFT's volumes"}, "values": {"neel_temperature_K": null}, "ground_state": {"method": "r²SCAN+U", "program": "dft", "energy_above_hull_meV_per_atom": 11, "magnetic_order": "antiferromagnetic"}, "notes_on_the_results": {"notes": ["Because of the f moments of Cm, none of the figures below is given as a value.", "In this calculation it is an insulator, with a gap of 0.40 eV. That is judged on a k-mesh, between whose points so narrow a gap may close. Its spins are Cu2 0.62 and Cm 6.95 μB, with what they induce around them. Spin–orbit coupling is left out, and the functional describes the f moments of Cm badly, so what follows may be far from the truth.", "The chief couplings in meV, each with the first atom's number of such neighbours and how their spins lie: Cu2–Cm −2.3 (4 at 3.23 Å, half opposed); Cu2–Cu2 −1.2 (1 at 3.48 Å, opposed), −18.4 (2 at 3.83 Å, opposed), −20.4 (2 at 3.87 Å, opposed), +5.8 (4 at 5.44 Å, parallel), −5.0 (2 at 7.67 Å, parallel), −4.6 (2 at 7.73 Å, parallel); Cm–Cm −2.4 (2 at 3.83 Å, opposed), −2.1 (2 at 3.87 Å, opposed). They are chosen by strength, number and nearness, and the strongest left out is Cu2–Cu2 +1.7 (4 at 10.89 Å, parallel).", "All of one atom's couplings add up to: Cu2 +97.0, Cm +8.38 meV. In such a sum each counts as positive where it favours this order. The model fades them out between 7 and 14 Å, and each sum is of the faded ones, though the chief couplings are given whole. In the model, parallel spins lie 67 meV per spin above this order, with the structure held.", "In the model this order is stable against every small turn, so no spiral, canting or other order lies lower.", "In a classical Monte Carlo (UppASD) it orders at 15 K, against 376 K in mean field. In one direction its order has next to no stiffness, since its layers or chains are hardly coupled or since couplings cancel, and a lone layer or chain of such spins never quite orders. So the Monte Carlo's figure is only an estimate: the temperature at which the order spreads across the finite sample that was simulated, or across one of its layers. Whether and where the real crystal orders would depend on its anisotropy and on quantum fluctuations, which are left out. The Curie–Weiss temperature is −50 K for these classical spins.", "Magnons, by UppASD's linear spin-wave theory without anisotropy: their band is 437 meV wide, and long waves travel at 1.1 km/s in the fastest direction. The long waves' speed in the slowest direction couldn't be settled. The highest magnons lie above this calculation's gap of about 0.40 eV, though the theory assumes that they lie far below the electrons' own excitations. So their bandwidth may be far too high.", "With the same couplings, quantum spins that all had one S would have mean-field and Curie–Weiss temperatures (S + 1)/S times as large as these classical ones. But the model's moments differ in size, and if the real spins do too, no such factor holds.", "The remaining notes are on the crystal's structure and ground state.", "The crystal's relaxation began in space group P-1 with 16 atoms in the primitive cell, and ended within 0.03 Å of the higher symmetry of space group P2/m."]}, "run_times": {"this_property": ["r²SCAN single point (32 atoms, 32 k-points, spin-polarised, light settings): 84 s on 16 vCPUs (Intel Xeon).", "r²SCAN single point with exchange couplings (32 atoms, 60 k-points, spin-polarised): 30 min on 32 vCPUs (Intel Xeon).", "UppASD, classical Heisenberg Monte Carlo temperature scan with the model's ground state and spin waves (6 spins and 400 couplings per cell, supercells of some thousands of spins): 2.5 min on 16 vCPUs (AMD EPYC).", "Together these used 17 vCPU-hours."]}}